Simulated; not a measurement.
{"formula": "Nb3Si", "space_group": "P4_2/n", "property": "surface energy and work function", "of": {"face": "(1 1 0)", "termination": "Nb, with Nb at 0.24 Å, Nb at 0.47 Å and Si at 0.58 Å beneath it as cut"}, "method": {"name": "r²SCAN on a slab", "program": "dft", "known_error": "In our r²SCAN tests, work functions were 0.2 eV too low on average and up to 0.7 (37 faces of 16 crystals), and five elements' mean surface energies within 21% of measurement; compounds' are untested."}, "notes": ["The surface stress is rough: in our test on one face of a metal, it went from 0.8 to 1.9 N/m with the mesh and the thickness.", "The cut breaks 31.9 Nb–Nb (2.84 to 3.55 Å) and 15.9 Nb–Si (2.58 to 2.85 Å) bonds per nm², for the two new faces together.", "The slab is bare and stoichiometric. A learned potential (PET-OMat) chose its cut and starting positions, from which r²SCAN relaxed it. A reconstruction may have been missed, and no other thickness was tried."], "values": {"surface_energy_J_per_m2": 2.19, "work_function_eV": 3.66, "tensile_surface_stress_averaged_over_directions_N_per_m": 0.5, "outer_atoms_move_out_from_slab_middle_A": {"Nb": -0.27}}, "structure": {"origin_choice": 2, "cell": {"a": 10.227, "c": 5.206}, "sites": [["Nb", "8g", 0.0363, 0.5602, 0.2351], ["Nb", "8g", 0.1042, 0.2336, 0.0239], ["Nb", "8g", 0.153, 0.6652, 0.7158], ["Si", "8g", 0.0443, 0.2217, 0.5303]], "relaxed_in": "r²SCAN", "starting_structure": "a measured one from the Crystallography Open Database", "slab": {"atoms": 64, "thickness_A": 14.5, "surface_cell": {"a": 5.21, "b": 14.46, "gamma": 90.0}}}, "ground_state": {"method": "r²SCAN", "program": "dft", "energy_above_hull_meV_per_atom": 11, "magnetic_order": "none"}, "run_times": {"this_property": ["The learned potential PET-OMat, first guess at the structure, which DFT may not use (32 atoms): 9 s on 4 vCPUs (AMD EPYC).", "The learned potential PET-OMat, screening and relaxations of candidate slabs, 4 runs: from 46 s (at most 112 atoms, 1 face) to 4.2 min (at most 186 atoms, 2 faces) on 16 vCPUs, summing to 8.3 min.", "r²SCAN relaxation in a fixed cell, 4 runs (cell with vacuum, 7 steps): from 2.0 min (32 atoms, 28 k-points) to 19 min (64 atoms, 16 k-points) on 16 vCPUs, summing to 33 min.", "r²SCAN single point, 7 runs: from 33 s (32 atoms, 468 k-points) to 6.3 min (64 atoms, 44 k-points, cell with vacuum) on 16 vCPUs, summing to 18 min.", "Together these used 16 vCPU-hours.", "These runs were for 4 cuts of its faces together."]}}